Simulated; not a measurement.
{"formula": "Ca2Pd3Ga2", "space_group": "C2/m", "property": "plasma frequency and Fermi velocity", "method": {"name": "r²SCAN", "program": "The DFT code and BoltzTraP2 26.3.1", "known_error": "In our tests on 28 metals, its plasma frequencies missed the measured ones by 13% in the median and were mostly too high, most of all in the magnets Fe and FeSn, at 1.7 and 2.6 times the measured."}, "notes": ["BoltzTraP2 interpolated the bands from 1102 irreducible k-points. The sums over the Fermi surface are at 300 K, without spin–orbit coupling. The plasma frequency is Drude's, unscreened. All electrons are taken to have one mean free path λ, which isn't calculated. Correlations that make electrons heavier are left out."], "structure": {"cell": {"a": 10.751, "b": 3.889, "c": 7.138, "beta": 113.76}, "sites": [["Ca", "4i", 0.3731, 0, 0.241], ["Pd", "2a", 0, 0, 0], ["Pd", "4i", 0.1335, 0, 0.4416], ["Ga", "4i", 0.3535, 0, 0.7741]], "relaxed_in": "r²SCAN", "starting_structure": "a calculated one from the Alexandria database"}, "values": {"plasma_frequency_eV": 4.25, "rms_fermi_velocity_1e5_m_per_s": 5.8, "resistivity_times_mean_free_path_1e-16_ohm_m2": 16.8, "lowest_plasma_frequency_eV": 3.22, "highest_plasma_frequency_eV": 4.73, "resistivity_times_mean_free_path_along_best_axis_1e-16_ohm_m2": 14.1, "resistivity_times_mean_free_path_along_worst_axis_1e-16_ohm_m2": 25.7}, "ground_state": {"method": "r²SCAN", "program": "dft", "energy_above_hull_meV_per_atom": 69, "magnetic_order": "none"}, "notes_on_the_results": {"notes": ["The plasma frequency is 4.73 eV along b, 4.63 at 10° from the normal to the ab plane and 3.22 at 10° from a, with a root mean square of 4.25. On their own k-mesh, these sums have 0.40 states per eV and atom at the Fermi level.", "The resistivity times λ is 14.1 × 10⁻¹⁶ Ω m² along b, 14.6 at 10° from the normal to the ab plane and 25.7 at 10° from a, with a harmonic mean of 16.8."]}, "run_times": {"this_property": ["r²SCAN single point with band energies, 5 runs (7 atoms, 384 k-points): from 10 s (bands at 144 k-points) to 19 s (bands at 1,102 k-points) on 16 vCPUs (AMD EPYC), summing to 69 s.", "BoltzTraP2, band interpolation and Boltzmann transport, 3 runs (7 atoms, 4 bands): from 7 s (144 irreducible k-points) to 13 s (1,102 irreducible k-points) on 4 vCPUs (AMD EPYC), summing to 28 s.", "Together these used 20 vCPU-minutes."]}}